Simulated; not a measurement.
{"formula": "K2CaNpSe4", "space_group": "P2/m", "property": "orbital make-up of the electronic states", "method": {"name": "r²SCAN+rVV10, with Löwdin's projections of the states", "program": "our DFT code", "known_error": "In our tests on 61 crystals, our DFT code and VASP agreed within 0.05 eV on a centre and 1 point on a share nine times in ten, but another choice of orbitals often changes a share by 10 to 60% of itself, and typically moves a centre by 0.1 eV, or by 0.3 for an early metal's d and 0.7 for a metal's p."}, "notes": ["Our DFT code projects the states on free atoms' orbitals, made orthogonal by Löwdin's method, and our own script averages over energy, so counts and shares are approximate.", "A shell's centre is the mean energy of the middle 80% of its filled states, over all its element's atoms, and its marks are the means around their 10% and 90% points. Its count includes its share of the bonds, so a formally empty shell has one too.", "Energies are from the valence-band top, and states are counted down to −12 eV, or −17 for K 3p, Np 6d and Se 4p. A shell may have gaps between its marks, so its centre is a mean and needn't be a level. Weight in a distant band can pull a mark far out, and the centre too.", "In reality the 5f states of Np are much changed by spin–orbit coupling and by correlation, which are left out, so their figures are only a rough guide.", "The shares of the highest filled and the lowest empty state are means over any states that are degenerate with them. Those within 0.3 eV can differ, since a flatter band nearby can outweigh that state.", "The rest of the states lies in shells that aren't named, such as most elements' outer s, or in no orbital, as between the atoms. Most metals' empty p shells aren't projected on, so their neighbours' counts and shares take in part of that weight.", "The empty d shell of Ca is projected on for the shares, and not for the counts.", "The d shells of Ca and Np are wide enough to take in part of the neighbours' states, so their weight in the filled states can be too high.", "These states are calculated without spin–orbit coupling, which would split Se 4p.", "The remaining notes are on the crystal's structure and ground state.", "A partly filled 5f shell has several states in r²SCAN, and a calculation can end in one that is up to 0.1 eV per atom above the lowest, with another gap and another ranking of the magnetic orders.", "The ground state's moments on neptunium are the spins alone, without the orbital moments that spin–orbit coupling brings. The real moments on neptunium, and their order, may be quite different, or they may vanish.", "r²SCAN puts the filled 5f levels of neptunium too high and the empty ones too low, so the real gap may be much wider than r²SCAN's.", "r²SCAN+rVV10 can choose the wrong magnetic order, or give one to a crystal that really has none."], "caution": "The crystal's structure or ground state is in some doubt; see the notes after the results.", "structure": {"cell": {"a": 7.314, "b": 4.262, "c": 7.898, "beta": 107.84}, "sites": [["K", "1a", 0, 0, 0], ["K", "1e", 0.5, 0.5, 0], ["Ca", "1f", 0, 0.5, 0.5], ["Np", "1g", 0.5, 0, 0.5], ["Se", "2m", 0.251, 0, 0.7074], ["Se", "2n", 0.2737, 0.5, 0.2922]], "relaxed_in": "r²SCAN+rVV10", "starting_structure": "a calculated one from the Alexandria database"}, "values": {"filled_shells": {"K 3p": {"electrons_per_atom": 6.0, "centre_eV": -13.23, "lower_mark_eV": -13.5, "upper_mark_eV": -12.8}, "Np 6d": {"electrons_per_atom": 2.3, "centre_eV": null, "lower_mark_eV": null, "upper_mark_eV": -1.4}, "Np 5f": {"electrons_per_atom": 3.9, "centre_eV": -0.78, "lower_mark_eV": -1.6, "upper_mark_eV": -0.3}, "Se 4p": {"electrons_per_atom": 4.9, "centre_eV": -1.54, "lower_mark_eV": -2.7, "upper_mark_eV": -0.6}}, "shares_within_0.3_eV_of_the_valence_band_top_percent": {"Np 5f": 51, "Se 4p": 45, "Ca 3d": 2, "the rest": 2}, "shares_within_0.3_eV_of_the_conduction_band_bottom_percent": {"Np 5f": 82, "Se 4p": 12, "Np 6d": 2, "Ca 3d": 2, "the rest": 3}, "shares_of_the_highest_filled_state_percent": {"Se 4p": 60, "Np 5f": 38, "the rest": 1}, "shares_of_the_lowest_empty_state_percent": {"Np 5f": 86, "Se 4p": 7, "Ca 3d": 5, "the rest": 2}, "other_spins_edge_below_the_valence_band_top_eV": 0.33, "other_spins_edge_above_the_conduction_band_bottom_eV": 0.85, "top_and_bottom_have_opposite_spins": false}, "ground_state": {"method": "r²SCAN+rVV10", "program": "our DFT code", "energy_above_hull_meV_per_atom": 0, "magnetic_order": "ferromagnetic", "kind_of_order_is_decided_in_this_method": false}, "notes_on_the_results": {"notes": ["Part of Np 6d lies far down, among the s bands, which pull its lower mark down to −11.7 eV, and can pull its centre too, which comes out at −3.39 eV, so neither is given as a value.", "The highest energy at which K 3p holds most of the states is −12.86 eV, and the next band begins 0.50 eV above that.", "The remaining notes are on the crystal's structure and ground state.", "The magnetic order is undecided, since the states that were compared may fill their orbitals differently."]}, "run_times": {"this_property": ["Our DFT code, r²SCAN+rVV10 single point with density of states, 2 runs (8 atoms, 96 k-points, 832-point k-mesh for the density of states, spin-polarised): 2.1 to 5.2 min each on 16 vCPUs.", "Of these, the runs added for the analysis of the shells (methods run: r²SCAN+rVV10) used 83 vCPU-minutes.", "Of these, the runs added for the analysis of the band edges (methods run: r²SCAN+rVV10) used 33 vCPU-minutes.", "A calculation may also rest on runs that weren't added for it."]}}